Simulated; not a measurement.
{"formula": "YMg2Pd4Sn", "space_group": "R-3m", "property": "relaxed structure and formation energy", "method": {"name": "r²SCAN", "program": "dft", "known_error": "On alloys and other crystals with few anions or none in our tests, it missed measured formation enthalpies by 0.05 eV per atom and volumes by 1.5% on average. Its competing phases and elements may have used any of our builds. Put on one zero, their energies agreed within 0.13 meV per atom in nine of ten, but about one magnetic run in fifty ended in another state."}, "notes": ["A learned potential took the relaxation's first steps, and DFT finished it. No distortion of lower symmetry was looked for, except any that an order of spins or orbitals brings, so the crystal may be unstable against one.", "The values with spin–orbit coupling rest on a further run, with no atom moved. All the others leave it out.", "The hull is built from a list of measured and predicted phases of these elements, in the same method. Most of those were relaxed by a learned potential and then loosely by DFT, which in a few left the potential's cell as it was.", "In our tests the cohesive energies of 22 transition metals missed by 0.4 eV per atom on average, and a compound carries its elements' errors in proportion.", "The states at the Fermi level are averaged over about 0.1 eV.", "A label such as Pd1 counts that element's sites, in the structure's order.", "Our list of phases has no other structure of this formula, so none was compared.", "r²SCAN puts grey tin, the reference for Sn, about 0.1 eV per atom too far below white tin, the metal (against the real difference in Mehl et al., arXiv:2010.07168). So a metal's formation energy can be about 0.1 eV too high for each Sn atom, as our fit to measured intermetallics also finds, with a wide scatter. That changes its energy above the hull only where elemental Sn is a competing phase."], "values": {"formation_energy_eV_per_atom": -0.727, "energy_above_hull_meV_per_atom": 88, "cohesive_energy_eV_per_atom": 4.13, "band_gap_eV": 0.0, "states_at_fermi_level_per_eV_per_atom": 0.27, "unenhanced_sommerfeld_coefficient_mJ_per_K2_per_mol_of_atoms": 0.64, "density_g_per_cm3": 7.97, "volume_Å3_per_atom": 17.75, "magnetic_order": "none", "formation_energy_with_spin_orbit_eV_per_atom": -0.722, "band_gap_with_spin_orbit_eV": 0.0, "states_at_fermi_level_with_spin_orbit_per_eV_per_atom": 0.27, "dimensions_of_bonding": 3, "is_polar": false, "nearest_neighbours_Å": {"Pd–Sn": 2.71, "Mg–Pd": 2.72, "Y–Pd": 2.88}, "neighbours": {"Y": "8 Pd (2 at 2.88 and 6 at 2.89 Å) and 6 Mg at 3.31 Å", "Mg": "8 Pd at 2.72 to 2.96 Å, 3 Sn at 3.27 Å and 3 Y at 3.31 Å", "Pd1": "4 Mg (1 at 2.72 and 3 at 2.87 Å), 3 Sn at 2.84 Å, 1 Y at 2.88 Å and 6 Pd (3 at 3.22 and 3 at 3.26 Å)", "Pd2": "1 Sn at 2.71 Å, 4 Mg (3 at 2.83 and 1 at 2.96 Å), 3 Y at 2.89 Å and 3 Pd at 3.26 Å", "Sn": "8 Pd (2 at 2.71 and 6 at 2.84 Å) and 6 Mg at 3.27 Å"}, "lowest_mixture_of_other_formulas": [{"formula": "MgPd", "space_group": "Pm-3m", "share_of_atoms": 0.5, "formation_energy_eV_per_atom": -0.717, "structure_is_from": "the Materials Project"}, {"formula": "YPd2Sn", "space_group": "P6_3/mmc", "share_of_atoms": 0.5, "formation_energy_eV_per_atom": -0.913, "structure_is_by_analogy": true}], "energy_above_that_mixture_meV_per_atom": 88}, "structure": {"cell": {"a": 4.672, "c": 22.532}, "sites": [["Y", "3a", 0, 0, 0], ["Mg", "6c", 0, 0, 0.2485], ["Pd", "6c", 0, 0, 0.1277], ["Pd", "6c", 0, 0, 0.3799], ["Sn", "3b", 0, 0, 0.5]], "relaxed_in": "r²SCAN", "before_relaxation": {"source": "a calculated one from the Alexandria database", "space_group": "R-3m", "cell": {"a": 4.707, "c": 22.71}, "sites": [["Y", "3a", 0, 0, 0], ["Mg", "6c", 0, 0, 0.2493], ["Pd", "6c", 0, 0, 0.1284], ["Pd", "6c", 0, 0, 0.3797], ["Sn", "3b", 0, 0, 0.5]]}}, "notes_on_the_results": {"notes": ["The formation energy is relative to hcp Y (ferromagnetic in r²SCAN, unlike the real metal; the moments lower that metal by about 40 meV per Y atom), hcp Mg, fcc Pd (ferromagnetic in r²SCAN, unlike the real metal; the moments lower that metal by about 10 meV per Pd atom) and grey Sn.", "The YPd₂Sn in the mixture lies 28 meV per atom below a measured form, which is in space group Fm-3m (COD 1523938).", "No lower state came from starting with parallel spins."]}, "run_times": {"relaxation_and_ground_state": ["The learned potential PET-MAD, first guess at the structure, which DFT may not use (8 atoms): 9 s on 4 vCPUs (AMD EPYC).", "r²SCAN single point, 5 runs (8 atoms): from 5 s (64 k-points, spin-polarised) to 14 s (256 k-points, spin-polarised, light settings) on 4 vCPUs (AMD EPYC), summing to 48 s.", "r²SCAN relaxation (8 atoms, 256 k-points, 6 steps): 16 s on 4 vCPUs (AMD EPYC).", "r²SCAN single point with band energies (8 atoms, 338 k-points, bands at 154 k-points): 23 s on 4 vCPUs (AMD EPYC).", "r²SCAN single point with density of states (8 atoms, 196 k-points, 1,568-point k-mesh for the density of states): 15 s on 4 vCPUs (AMD EPYC).", "r²SCAN+SOC single point with density of states (8 atoms, 196 k-points, 1,568-point k-mesh for the density of states): 24 s on 16 vCPUs (AMD EPYC).", "Together these used 14 vCPU-minutes."]}}